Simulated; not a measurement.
{"series": "on bare wurtzite ZnO(10-10): HfCl₄ loses one Cl after another, the first as it arrives from the gas", "what_changes": "the number of ligands already lost", "about": "These values are gathered from the members' own records, and the series may have further members that aren't given here. A pair of members is compared in the methods that have both. The methods disagree on it if two put it in opposite orders, each by more than any stated margin, and it's otherwise too close to tell if one is within that margin. Signs are counted likewise. A percentage is null where the mean size is within the margin. Agreement between methods doesn't show that they're right.", "quantities": [{"quantity": "the barrier from the lowest earlier minimum on the surface to the saddle, in eV", "methods_and_checks": [{"for": ["0"], "about": "Plane-wave PAW DFT on slabs in the DFT code, with no zero-point terms. A learned potential proposed the structures, r²SCAN+rVV10 converged them, and any other method is a single point on those. This sort of step missed our check against measurements. Against 2 measured activation energies of water's and methanol's sticking on Si(001), with zero-point terms added, r²SCAN+rVV10 was off by 0.45 eV on average (123% of their mean size), and too low in each. On the same structures the error was 0.27 eV (74%) in HSE06-D3(BJ), 0.33 eV (92%) in rev-vdW-DF2, 0.15 eV (40%) in RPBE. An apparent activation energy of sticking is only a rough measure of the saddle's energy from the gas. No precursor was checked. RPBE has no dispersion term, so can put a state that dispersion binds, as it does a large adsorbed molecule, far too high. The methods' agreement is therefore also counted without it."}, {"for": ["1"], "about": "Plane-wave PAW DFT on slabs in the DFT code, with no zero-point terms. A learned potential proposed the structures, r²SCAN+rVV10 converged them, and any other method is a single point on those. This sort of step hasn't been checked against measurements. Where 17 of our saddles' energies from the gas were set against experiments, mostly for small molecules on silicon and metals, r²SCAN+rVV10 was off by 0.38 eV on average (70% of their mean size), and too low in 16. On the same structures the error was 0.30 eV (55%) in rev-vdW-DF2, 0.28 eV (51%) in RPBE. RPBE has no dispersion term, so can put a state that dispersion binds, as it does a large adsorbed molecule, far too high. The methods' agreement is therefore also counted without it."}], "members": [{"member": "0", "r²SCAN+rVV10": 0.39, "HSE06-D3(BJ)": 0.41, "rev-vdW-DF2": 0.36, "RPBE": 0.28, "ωB97M-V": 0.39}, {"member": "1", "r²SCAN+rVV10": 0.05, "HSE06-D3(BJ)": 0.05, "rev-vdW-DF2": 0.15, "RPBE": 0.16, "ωB97M-V": 0.06}], "agreement": {"margin": 0.03, "all methods but RPBE": {"on_each_member's_sign": {"agree": 2, "disagree": 0}, "on_each_pair's_order": {"agree": 1, "disagree": 0}}, "all methods": {"on_each_member's_sign": {"agree": 2, "disagree": 0}, "on_each_pair's_order": {"agree": 1, "disagree": 0}}, "HSE06-D3(BJ) against r²SCAN+rVV10": {"on_each_member's_sign": {"agree": 2, "disagree": 0}, "on_each_pair's_order": {"agree": 1, "disagree": 0}, "mean_difference": 0.01, "mean_absolute_difference_as_percent_of_the_mean_size": 4.5, "mean_absolute_difference_in_changes_between_members_as_percent_of_their_mean_size": 5.9}, "rev-vdW-DF2 against r²SCAN+rVV10": {"on_each_member's_sign": {"agree": 2, "disagree": 0}, "on_each_pair's_order": {"agree": 1, "disagree": 0}, "mean_difference": 0.035, "mean_absolute_difference_as_percent_of_the_mean_size": 29.5, "mean_absolute_difference_in_changes_between_members_as_percent_of_their_mean_size": 38.2}, "ωB97M-V against r²SCAN+rVV10": {"on_each_member's_sign": {"agree": 2, "disagree": 0}, "on_each_pair's_order": {"agree": 1, "disagree": 0}, "mean_difference": 0.005, "mean_absolute_difference_as_percent_of_the_mean_size": 2.3, "mean_absolute_difference_in_changes_between_members_as_percent_of_their_mean_size": 2.9}, "RPBE against r²SCAN+rVV10": {"on_each_member's_sign": {"agree": 2, "disagree": 0}, "on_each_pair's_order": {"agree": 1, "disagree": 0}, "mean_difference": 0.0, "mean_absolute_difference_as_percent_of_the_mean_size": 50.0, "mean_absolute_difference_in_changes_between_members_as_percent_of_their_mean_size": 64.7}}}, {"quantity": "the largest rise on the whole way from the reactants to the products, any desorption included, in eV", "methods_and_checks": [{"for": ["0"], "about": "Plane-wave PAW DFT on slabs in the DFT code, with no zero-point terms. A learned potential proposed the structures, r²SCAN+rVV10 converged them, and any other method is a single point on those. This sort of step missed our check against measurements. Against 2 measured activation energies of water's and methanol's sticking on Si(001), with zero-point terms added, r²SCAN+rVV10 was off by 0.45 eV on average (123% of their mean size), and too low in each. On the same structures the error was 0.27 eV (74%) in HSE06-D3(BJ), 0.33 eV (92%) in rev-vdW-DF2, 0.15 eV (40%) in RPBE. An apparent activation energy of sticking is only a rough measure of the saddle's energy from the gas. No precursor was checked. RPBE has no dispersion term, so can put a state that dispersion binds, as it does a large adsorbed molecule, far too high. The methods' agreement is therefore also counted without it."}, {"for": ["1"], "about": "Plane-wave PAW DFT on slabs in the DFT code, with no zero-point terms. A learned potential proposed the structures, r²SCAN+rVV10 converged them, and any other method is a single point on those. This sort of step hasn't been checked against measurements. Where 17 of our saddles' energies from the gas were set against experiments, mostly for small molecules on silicon and metals, r²SCAN+rVV10 was off by 0.38 eV on average (70% of their mean size), and too low in 16. On the same structures the error was 0.30 eV (55%) in rev-vdW-DF2, 0.28 eV (51%) in RPBE. RPBE has no dispersion term, so can put a state that dispersion binds, as it does a large adsorbed molecule, far too high. The methods' agreement is therefore also counted without it."}], "members": [{"member": "0", "r²SCAN+rVV10": 0.39, "HSE06-D3(BJ)": 0.41, "rev-vdW-DF2": 0.36, "RPBE": 0.28, "ωB97M-V": 0.39}, {"member": "1", "r²SCAN+rVV10": 0.05, "HSE06-D3(BJ)": 0.05, "rev-vdW-DF2": 0.15, "RPBE": 0.16, "ωB97M-V": 0.06}], "agreement": {"margin": 0.03, "all methods but RPBE": {"on_each_member's_sign": {"agree": 2, "disagree": 0}, "on_each_pair's_order": {"agree": 1, "disagree": 0}}, "all methods": {"on_each_member's_sign": {"agree": 2, "disagree": 0}, "on_each_pair's_order": {"agree": 1, "disagree": 0}}, "HSE06-D3(BJ) against r²SCAN+rVV10": {"on_each_member's_sign": {"agree": 2, "disagree": 0}, "on_each_pair's_order": {"agree": 1, "disagree": 0}, "mean_difference": 0.01, "mean_absolute_difference_as_percent_of_the_mean_size": 4.5, "mean_absolute_difference_in_changes_between_members_as_percent_of_their_mean_size": 5.9}, "rev-vdW-DF2 against r²SCAN+rVV10": {"on_each_member's_sign": {"agree": 2, "disagree": 0}, "on_each_pair's_order": {"agree": 1, "disagree": 0}, "mean_difference": 0.035, "mean_absolute_difference_as_percent_of_the_mean_size": 29.5, "mean_absolute_difference_in_changes_between_members_as_percent_of_their_mean_size": 38.2}, "ωB97M-V against r²SCAN+rVV10": {"on_each_member's_sign": {"agree": 2, "disagree": 0}, "on_each_pair's_order": {"agree": 1, "disagree": 0}, "mean_difference": 0.005, "mean_absolute_difference_as_percent_of_the_mean_size": 2.3, "mean_absolute_difference_in_changes_between_members_as_percent_of_their_mean_size": 2.9}, "RPBE against r²SCAN+rVV10": {"on_each_member's_sign": {"agree": 2, "disagree": 0}, "on_each_pair's_order": {"agree": 1, "disagree": 0}, "mean_difference": 0.0, "mean_absolute_difference_as_percent_of_the_mean_size": 50.0, "mean_absolute_difference_in_changes_between_members_as_percent_of_their_mean_size": 64.7}}}]}